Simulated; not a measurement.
{"formula": "K3ThF7", "space_group": "Cm", "property": "effective masses", "method": {"name": "r²SCAN without spin–orbit coupling or phonons, as the bare bands' conductivity masses, averaged over each edge's carriers at 300 K", "program": "The DFT code and BoltzTraP2 26.3.1"}, "notes": ["A carrier's mass is the harmonic mean over directions.", "The distance to the next band is the least at one k-point, among the states within 0.1 eV of the edge.", "Values are capped at 50 mₑ. A heavier mass is only rough, and the interpolation's noise can make it far too light.", "In reality an actinide's 5f bands are much changed by spin–orbit coupling and by correlation, which are left out, so the figures for any edge that is made of them are only a rough guide.", "Coordinates of k are in the reciprocal axes of the conventional cell.", "The remaining notes are on the crystal's structure and ground state.", "The gap of a halide in r²SCAN is typically 25 to 35% too narrow, by our tests.", "With spin–orbit coupling a gap in r²SCAN is usually too narrow, so it needn't be nearer the real one than the gap without."], "caution": "Some of these results are doubtful; see the notes after them.", "structure": {"cell": {"a": 8.757, "b": 8.362, "c": 7.212, "beta": 125}, "sites": [["K", "2a", 0, 0, 0], ["K", "4b", 0.0047, 0.2675, 0.5262], ["Th", "2a", 0.4568, 0, 0.99], ["F", "2a", 0.1354, 0, 0.7564], ["F", "2a", 0.3634, 0, 0.2298], ["F", "2a", 0.6478, 0, 0.8678], ["F", "4b", 0.1366, 0.3048, 0.2452], ["F", "4b", 0.3696, 0.2258, 0.7727]], "relaxed_in": "r²SCAN", "starting_structure": "a calculated one from the Alexandria database"}, "values": {"electron_mass_mₑ": 0.75, "electron_masses_by_direction_mₑ": {"along b": 0.73, "at 15° from c": 0.74, "at 15° from the normal to the bc plane": 0.78}, "electron_density_of_states_mass_mₑ": 0.74, "effective_density_of_conduction_states_at_300_K_per_cm3": 1.6e+19, "conduction_bottom_at": "Γ", "distance_to_the_next_conduction_band_eV": 1.09, "hole_mass_mₑ": 20, "hole_masses_by_direction_mₑ": {"at 7° from the normal to the ab plane": 14, "along b": 17, "at 7° from a": "over 50"}, "hole_density_of_states_mass_mₑ": 20, "effective_density_of_valence_states_at_300_K_per_cm3": 2.2e+21, "valence_top_at": "zone-boundary point k = (1, 0, −0.5)", "distance_to_the_next_valence_band_eV": 0.0}, "ground_state": {"method": "r²SCAN", "program": "dft", "energy_above_hull_meV_per_atom": 31, "magnetic_order": "none"}, "notes_on_the_results": {"notes": ["Holes, whose edge lies at the zone-boundary point k = (1, 0, −0.5): 14.0 mₑ at 7° from the normal to the ab plane, 17.0 along b and 53 at 7° from a, with a harmonic mean of 20.2. Their density-of-states mass, with all bands and valleys, is 20.0 mₑ. At the edge's own wavevector, the next band lies 0.05 eV lower. Among the states within 0.1 eV of the edge, that vertical distance falls to zero."], "on_the_method": {"known_error": "We have no test on bands as narrow as its holes', whose masses depend strongly on the functional, and whose real carriers often hop as small polarons."}}, "run_times": {"this_property": ["r²SCAN single point with band energies (11 atoms, 45 k-points, bands at 72 k-points): 38 s on 4 vCPUs (Intel Xeon).", "r²SCAN single point with band energies, 4 runs (11 atoms, 45 k-points): from 13 s (bands at 320 k-points) to 37 s (bands at 299 k-points) on 16 vCPUs (Intel Xeon), summing to 99 s.", "BoltzTraP2, band interpolation and Boltzmann transport (11 atoms, 10 bands, 479 irreducible k-points): 9 s on 4 vCPUs (AMD EPYC).", "Together these used 30 vCPU-minutes."]}}